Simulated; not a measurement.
{"formula": "Li4As2O7", "space_group": "P-1", "property": "lattice thermal conductivity", "of": {"temperature_K": 300}, "method": {"name": "the phonons' Boltzmann equation with three-phonon, four-phonon and isotope scattering, and wave-like tunnelling between branches, on forces from r²SCAN", "program": "The DFT code, phono3py 4.13 and FourPhonon 1.3, with our own scripts for the force constants", "known_error": "In our test of r²SCAN near 300 K on 44 crystals that are bonded in three dimensions, it lay typically 13% above single crystals' measured values and 50% above polycrystals', and one in ten was off by a factor of 2."}, "notes": ["The crystal is taken as perfectly ordered, and any mixing of its elements on one kind of site, as in a solid solution, would usually lower the conductivity, and greatly if their masses differ widely.", "The conductivity is a mean over directions, for the perfect lattice as it is at 0 K, whether or not that survives to this temperature.", "The force constants were fitted to the forces in 142 randomly displaced supercells, with Born charges found by perturbation theory with r²SCAN.", "The strongest bonds set the cubic forces' share, which says little of a loosely held atom.", "The carriers' medians are weighted by the heat that each mode carries, and that of the free path needn't be the product of the other two. These medians follow whichever modes still carry the heat, so more scattering can raise them.", "Branches are counted from the lowest at each wavevector.", "The phonons' mesh has 225 wavevectors, and a listed mode's share of the heat is that of all its equivalent wavevectors together. The modes nearest Γ also stand for the longer waves that the mesh misses, so their shares, and those of the lowest frequencies, depend on the mesh.", "Tunnelling between branches is in the conductivity, and is left out of the shares of the heat and of the medians.", "An element's sites are numbered in the order in which the structure lists them.", "Wavevectors q are in the reciprocal axes of the conventional cell.", "The remaining notes are on the crystal's structure and ground state.", "The gap in r²SCAN is typically 20 to 30% too narrow, by our tests."], "structure": {"cell": {"a": 5.272, "b": 7.855, "c": 8.142, "alpha": 63.48, "beta": 89.63, "gamma": 89.53}, "sites": [["Li", "2i", 0.1827, 0.3669, 0.0193], ["Li", "2i", 0.1898, 0.5245, 0.5963], ["Li", "2i", 0.3113, 0.2375, 0.4552], ["Li", "2i", 0.3145, 0.8173, 0.7463], ["As", "2i", 0.1821, 0.945, 0.3235], ["As", "2i", 0.3193, 0.6512, 0.1756], ["O", "2i", 0.1303, 0.052, 0.6528], ["O", "2i", 0.1786, 0.4944, 0.3702], ["O", "2i", 0.1923, 0.6374, 0.9935], ["O", "2i", 0.2459, 0.8821, 0.1443], ["O", "2i", 0.3108, 0.1618, 0.2495], ["O", "2i", 0.3234, 0.7793, 0.5123], ["O", "2i", 0.3682, 0.3776, 0.814]], "relaxed_in": "r²SCAN", "starting_structure": "a calculated one from the Materials Cloud three-dimensional crystals database, as copied in the data set Massive Atomic Diversity"}, "values": {"conductivity_W_per_m_K": 6.6, "conductivity_by_axis_W_per_m_K": {"a": 7.3, "b": 7.0, "c": 6.5}, "principal_conductivities_W_per_m_K": [5.2, 6.7, 7.9], "isotopically_pure_conductivity_W_per_m_K": 6.6, "conductivity_in_100_nm_grains_W_per_m_K": 4.1, "conductivity_by_axis_within_one_100_nm_grain_W_per_m_K": {"a": 4.5, "b": 4.4, "c": 4.0}, "frequency_below_which_heat_is_carried_in_100_nm_grains_cm-1": {"50%": 69, "90%": 251}, "percent_of_heat_by_the_lowest_three_branches_in_100_nm_grains": 63, "lattice_thermal_diffusivity_mm2_per_s": 2.6, "isochoric_heat_capacity_MJ_per_m3_K": 2.5, "heat_carriers": {"median_free_path_nm": 53, "median_speed_km_per_s": 2.8, "median_lifetime_ps": 16, "percent_of_heat_capacity_that_carries_half_the_heat": 0.62}, "frequency_below_which_heat_is_carried_cm-1": {"50%": 54, "90%": 195}, "percent_of_heat_by_frequency_cm-1": {"0 to 50": 46, "50 to 100": 36, "100 to 150": 6, "150 to 200": 3, "200 to 250": 4, "250 to 300": 2, "over 300": 4}, "percent_of_heat_by_branch": {"1": 28, "2": 32, "3": 17, "4": 3, "5": 2, "6": 2, "7 to 78": 16}, "modes_that_carry_the_most_heat": [{"branch": 2, "at": "q = (1/9, 0, 0)", "equivalent_wavevectors": 2, "frequency_cm-1": 23, "speed_km_per_s": 3.2, "lifetime_ps": 130, "percent_of_heat": 3.9}, {"branch": 1, "at": "q = (1/9, 0, 0)", "equivalent_wavevectors": 2, "frequency_cm-1": 19, "speed_km_per_s": 2.8, "lifetime_ps": 150, "percent_of_heat": 3.3}, {"branch": 2, "at": "q = (0, 0, 1/5)", "equivalent_wavevectors": 2, "frequency_cm-1": 31, "speed_km_per_s": 3.2, "lifetime_ps": 81, "percent_of_heat": 3.3}, {"branch": 1, "at": "q = (0, 0, 1/5)", "equivalent_wavevectors": 2, "frequency_cm-1": 26, "speed_km_per_s": 3.7, "lifetime_ps": 57, "percent_of_heat": 3.0}, {"branch": 1, "at": "q = (0, 1/5, 0)", "equivalent_wavevectors": 2, "frequency_cm-1": 27, "speed_km_per_s": 2.9, "lifetime_ps": 88, "percent_of_heat": 3.0}, {"branch": 3, "at": "q = (1/9, 0, 0)", "equivalent_wavevectors": 2, "frequency_cm-1": 38, "speed_km_per_s": 5.3, "lifetime_ps": 35, "percent_of_heat": 2.9}, {"branch": 2, "at": "q = (0, 1/5, 1/5)", "equivalent_wavevectors": 2, "frequency_cm-1": 30, "speed_km_per_s": 3.1, "lifetime_ps": 75, "percent_of_heat": 2.8}, {"branch": 2, "at": "q = (0, 1/5, 0)", "equivalent_wavevectors": 2, "frequency_cm-1": 33, "speed_km_per_s": 3.5, "lifetime_ps": 50, "percent_of_heat": 2.4}], "heat_capacity_weighted_anharmonic_linewidth_percent_of_frequency": 1.8, "cubic_forces_at_classical_thermal_displacements_percent_of_harmonic": 17, "four_phonon_percent_of_heat_carrying_phonons_scattering": 15, "tunnelling_percent_of_conductivity": 7}, "ground_state": {"method": "r²SCAN", "program": "dft", "energy_above_hull_meV_per_atom": 8, "magnetic_order": "none"}, "notes_on_the_results": {"notes": ["The direction of the lowest principal value lies 24° from the normal to a and b.", "The conductivity would be 19% higher without four-phonon scattering, and 1% lower in the relaxation-time approximation.", "Our own correction for the longest sound waves, which phono3py's mesh samples poorly, gives 17% of the conductivity.", "The grains' walls are taken to scatter every phonon. The conductivity in grains includes 0.47 W/(m K) of tunnelling, which was calculated again with the walls' scattering added to the modes' widths. The values by axis within one grain include tunnelling.", "Tunnelling isn't calculated again for the mean values without four-phonon scattering and with one isotope of each element, but is held at 0.47 W/(m K).", "By the fitted force constants, the lowest optical mode at Γ is 95 cm⁻¹, with 53% of its kinetic energy on O (13% on O4 and 10% on O2) and 41% on As (39% on As2); and the lowest mode of the waves that double the cell, at q = (0, 1/2, 1/2), is 54 cm⁻¹, with 51% of its kinetic energy on As (35% on As1 and 17% on As2) and 42% on O. A mode can be low because its atoms are heavy, so these shares needn't show which atom is held most loosely.", "A separate calculation of its harmonic spectrum, by frozen waves, found no imaginary mode at its own wavevectors."]}, "run_times": {"this_property": ["Drawing of randomly displaced supercells: 7 s on 4 vCPUs (AMD EPYC).", "r²SCAN single point, 144 runs: from 5 s (78 atoms, 4 k-points) to 23 s (130 atoms, 2×2×2 k-mesh) on 16 vCPUs (AMD EPYC), summing to 25 min.", "r²SCAN single point, 2 runs (78 atoms, 3 k-points): 17 to 18 s each on 4 vCPUs (AMD EPYC).", "r²SCAN DFPT permittivity and Born charges with their ground state (26 atoms, 36 k-points, further k-points of its own for the field's response): 22 s on 16 vCPUs (AMD EPYC).", "phono3py and FourPhonon, phonon Boltzmann transport with three-phonon scattering and randomly sampled four-phonon processes, after a fit of force constants to given forces (26 atoms, 225 three-phonon q-points): 34 min on 16 vCPUs (Intel Xeon).", "Together these used 16 vCPU-hours."]}}